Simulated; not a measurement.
{"material": "Mo₃Ga on AlN(10-10)", "family": "contacts to nitride semiconductors", "design": {"semiconductor": "AlN", "face": "(10-10)", "contact": "Mo3Ga"}, "name": "Mo₃Ga on AlN(10-10)", "semiconductor": "AlN", "semiconductor_face": "(10-10)", "contact": "Mo3Ga", "contact_structure": "relaxed from COD 4003990", "contact_space_group": "Pm-3n", "spin": "none, so any magnetic order is left out", "terminating_element": null, "segregated_element": null, "method": "Periodic cells of alternating semiconductor and contact, each with two interfaces and its own orientation of the contact, which takes the strain. The learned potential PET-MAD chose each cell's endings and arrangement. Our DFT code then relaxed all but the semiconductor's middle in r²SCAN (PAW, 480 eV). A barrier joins r²SCAN's Fermi level to the bulk's HSE06 band edges through the electrostatic potential in that middle, with spin–orbit coupling in the valence edge. It and the interface energy are means of the cell's two interfaces. The interface energy is against the bulk semiconductor and the strained contact, whose strain energy is the learned potential's, at the chemical potentials given, which are in the middle of any range that is left free, and against the pure element for any added atoms. That with no reservoir has each cell at the potentials that favour it least, of those that the two crystals allow. A relaxation has settled once its forces are under 0.12 eV/Å and the next step promises under 0.03 eV, or once they are under 0.35 eV/Å and two steps have gained under 0.03 eV.", "check_against_measurements": {"summary": "This method failed its comparison with measurements on such contacts. Against published electron barriers of 13 contacts on GaN and AlN, it was 1.16 eV off (root mean square), though studies of n-type and p-type layers differ by more than that among themselves. Within one study, the difference between two contacts was 1.00 eV off, which is worse than the 0.42 eV of predicting none. AlGaN₂, BN, most compounds and interface energies are unchecked. That comparison came before the search was made to favour stoichiometric faces, and a rerun of most of its cases was still worse than predicting none. The calculated gaps of GaN and AlN are 3.15 and 5.61 eV, against a measured 3.43 (Liu et al., MRS Proceedings) and 6.02 (Physical Review B 82, 075208, 2010). So these values are this method's, and aren't known to be a real contact's.", "properties": {}}, "notes": ["with one cell, the barrier is that of the arrangement found, and another search could give a different one", "every interface is clean and at 0 K; the search lets the outer 3 to 4 Å of each crystal mix, which for a reactive metal can take up most or all of the contact, as that may be only 11 Å thick", "the search is short and can miss the lowest arrangement, and the barriers have no image lowering or band bending", "the k-mesh is shifted to leave out the zone's centre, so states at a band's very edge aren't sampled; a negative barrier means that the Fermi level lies in the band, and its size is rough", "VASP supplied the band edges' small steps from the k-mesh to the true extrema, and the spin–orbit shift", "in choosing the cells, any more or less N than a stoichiometric face has was priced at whichever end of the semiconductor's range of chemical potentials favours it least"], "electron_barrier_eV": 2.54, "hole_barrier_eV": 3.06, "hse06_band_gap_eV": 5.61, "interface_energy_J_per_m2": 2.45, "interface_energy_with_no_reservoir_J_per_m2": 2.62, "values_are": "means over the cells", "cells_without_a_result": 0, "barrier_standard_error_eV": 0.27, "barrier_standard_error_is": "from the 0.27 eV by which such a contact's cells usually scatter", "chemical_potentials_against_the_elements_eV": {"Al": -1.63, "N": -1.63, "Mo": -0.13, "Ga": -0.38}, "cells": [{"contact_face": "(100)", "contact_strains_percent": [0.7, -5.7], "area_angstrom2": 46.3, "formula": "Al54Ga15Mo37N54", "electron_barrier_eV": 2.54, "hole_barrier_eV": 3.06, "interface_energy_J_per_m2": 2.45, "rough_electron_barriers_at_the_semiconductors_upper_and_lower_faces_from_the_field_in_its_middle_eV": [2.49, 2.59], "k_mesh": [6, 4, 1], "largest_force_eV_per_angstrom": 0.313, "relaxation_settled": true, "thickest_mixed_layer_angstrom": 0.0, "contact_atoms": 52, "contact_atoms_over_3.6_angstrom_from_the_semiconductors": 38, "structure_from_the_learned_potential": {"lattice_angstrom": [[0.0, 4.974, 0.0], [-9.318, 0.0, 0.0], [1.594, 2.481, 41.388]], "species": ["Mo", "Mo", "Mo", "Mo", "Ga", "Ga", "Mo", "Mo", "Ga", "Ga", "Ga", "Mo", "Mo", "Al", "N", "N", "Al", "N", "Al", "Al", "N", "N", "Al", "Al", "N", "N", "Al", "Al", "N", "N", "Al", "N", "N", "N", "Al", "Al", "Al", "Al", "N", "Al", "N", "Al", "N", "Al", "N", "Al", "N", "Al", "N", "Al", "N", "Al", "N", "Al", "N", "Al", "N", "Al", "N", "Al", "N", "Al", "N", "Al", "N", "Al", "N", "Al", "N", "Al", "N", "Al", "N", "Al", "N", "Al", "N", "Al", "N", "Al", "N", "Al", "N", "Al", "N", "Al", "N", "Al", "N", "Al", "N", "Al", "N", "Al", "N", "Al", "N", "Al", "Al", "Al", "N", "N", "N", "Al", "N", "Al", "N", "Al", "N", "N", "Al", "Al", "N", "N", "Al", "N", "Al", "Al", "N", "N", "Al", "Mo", "Mo", "Ga", "Mo", "Ga", "Mo", "Mo", "Ga", "Ga", "Mo", "Mo", "Mo", "Mo", "Mo", "Mo", "Ga", "Ga", "Mo", "Mo", "Mo", "Mo", "Mo", "Mo", "Mo", "Mo", "Mo", "Mo", "Ga", "Ga", "Mo", "Mo", "Ga", "Ga", "Mo", "Mo", "Mo", "Mo", "Mo", "Mo"], "cartesian_positions_angstrom": [[-2.827, 1.732, -15.749], [-2.821, 4.212, -15.742], [-7.462, 1.697, -15.711], [-7.464, 4.2, -15.703], [-0.497, 2.943, -15.7], [-5.154, 2.958, -15.632], [-0.411, 0.42, -14.406], [-5.121, 0.464, -14.185], [-2.655, 0.611, -13.412], [-3.681, 3.026, -13.318], [-7.509, 0.521, -13.276], [-8.858, 2.969, -13.247], [-6.387, 2.984, -13.203], [-0.019, 0.054, -11.28], [-3.132, 3.092, -11.257], [-9.306, 3.11, -11.254], [-6.185, 4.994, -11.145], [-6.203, 3.105, -11.143], [-3.124, 4.953, -11.107], [-1.565, 2.505, -10.389], [-1.538, 0.612, -10.322], [-7.782, 0.605, -10.313], [-4.645, 2.493, -10.308], [-7.77, 2.502, -10.305], [-4.66, 0.61, -10.276], [-1.555, 3.084, -8.577], [-1.541, 4.982, -8.507], [-7.775, 4.978, -8.497], [-7.772, 3.083, -8.527], [-4.655, 3.084, -8.523], [-4.662, 4.977, -8.47], [-3.097, 0.6, -7.626], [-0.003, 0.601, -7.622], [-6.22, 0.598, -7.62], [-0.01, 2.499, -7.628], [-3.096, 2.499, -7.627], [-6.214, 2.497, -7.616], [-6.214, 0.012, -5.815], [-6.212, 3.088, -5.835], [-3.102, 0.013, -5.819], [-3.103, 3.088, -5.841], [-0.001, 0.013, -5.819], [-0.003, 3.088, -5.842], [-7.765, 2.501, -4.931], [-7.765, 0.602, -4.931], [-4.659, 2.501, -4.931], [-4.659, 0.602, -4.931], [-1.553, 2.501, -4.931], [-1.553, 0.602, -4.931], [-4.659, 0.014, -3.138], [-4.659, 3.089, -3.138], [-1.553, 0.014, -3.138], [-1.553, 3.089, -3.138], [-7.765, 0.014, -3.138], [-7.765, 3.089, -3.138], [-6.212, 2.501, -2.242], [-6.212, 0.602, -2.242], [-3.106, 2.501, -2.242], [-3.106, 0.602, -2.242], [0.0, 2.501, -2.242], [0.0, 0.602, -2.242], [-3.106, 0.014, -0.448], [-3.106, 3.089, -0.448], [0.0, 0.014, -0.448], [0.0, 3.089, -0.448], [-6.212, 0.014, -0.448], [-6.212, 3.089, -0.448], [-4.659, 2.501, 0.448], [-4.659, 0.602, 0.448], [-1.553, 2.501, 0.448], [-1.553, 0.602, 0.448], [-7.765, 2.501, 0.448], [-7.765, 0.602, 0.448], [-1.553, 0.014, 2.242], [-1.553, 3.089, 2.242], [-7.765, 0.014, 2.242], [-7.765, 3.089, 2.242], [-4.659, 0.014, 2.242], [-4.659, 3.089, 2.242], [-3.106, 2.501, 3.138], [-3.106, 0.602, 3.138], [0.0, 2.501, 3.138], [0.0, 0.602, 3.138], [-6.212, 2.501, 3.138], [-6.212, 0.602, 3.138], [0.0, 0.014, 4.931], [0.0, 3.089, 4.931], [-6.212, 0.014, 4.931], [-6.212, 3.089, 4.931], [-3.106, 0.014, 4.931], [-3.106, 3.089, 4.931], [-1.548, 2.501, 5.819], [-1.55, 0.602, 5.84], [-7.766, 2.501, 5.82], [-7.768, 0.602, 5.842], [-4.661, 2.499, 5.813], [-4.66, 0.602, 5.833], [-4.662, 4.984, 7.612], [-1.539, 4.987, 7.625], [-7.774, 4.988, 7.628], [-4.666, 3.085, 7.618], [-7.769, 3.09, 7.626], [-1.538, 3.088, 7.628], [-3.105, 2.49, 8.464], [-3.102, 0.598, 8.513], [-6.221, 2.492, 8.496], [-6.218, 0.597, 8.526], [-9.305, 2.498, 8.517], [0.001, 0.6, 8.579], [-3.103, 3.1, 10.268], [-3.092, 4.983, 10.294], [-6.217, 4.987, 10.305], [-6.222, 3.092, 10.312], [-9.303, 3.102, 10.348], [-0.004, 5.002, 10.39], [-4.649, 0.616, 11.128], [-1.581, 2.484, 11.13], [-4.627, 2.5, 11.136], [-1.582, 0.614, 11.241], [-7.744, 0.624, 11.26], [-7.767, 2.539, 11.291], [-4.687, 0.498, 13.188], [-7.304, 0.504, 13.274], [-5.916, 3.02, 13.286], [-2.091, 0.591, 13.346], [-1.091, 3.133, 13.453], [-3.53, 2.97, 14.242], [-8.152, 2.832, 14.402], [-3.561, 0.48, 15.644], [-8.243, 0.428, 15.716], [-5.879, 1.7, 15.689], [-5.874, 4.188, 15.699], [-1.247, 1.724, 15.759], [-1.264, 4.212, 15.794], [-8.21, 2.943, 16.919], [-3.547, 2.965, 16.869], [-5.873, 2.952, 18.187], [-1.225, 2.952, 18.228], [-0.054, 0.466, 18.216], [-4.713, 0.467, 18.182], [-7.042, 0.465, 18.198], [-2.392, 0.471, 18.201], [-8.2, 2.953, 19.461], [-3.56, 2.956, 19.463], [-5.878, 1.721, 20.694], [-1.223, 1.719, 20.708], [-5.877, 4.188, 20.695], [-1.224, 4.194, 20.708], [-8.207, 0.468, 20.702], [-3.551, 0.47, 20.701], [-8.206, 2.954, 21.938], [-3.554, 2.956, 21.955], [-5.873, 2.951, 23.201], [-1.228, 2.958, 23.195], [-0.056, 0.471, 23.195], [-4.715, 0.466, 23.202], [-7.043, 0.465, 23.197], [-2.394, 0.472, 23.207], [-8.218, 2.949, 24.482], [-3.548, 2.956, 24.546]]}, "structure_relaxed_in_r2scan": {"lattice_angstrom": [[0.0, 4.974, 0.0], [-9.318, 0.0, 0.0], [1.572, 2.474, 41.405]], "species": ["Mo", "Mo", "Mo", "Mo", "Ga", "Ga", "Mo", "Mo", "Ga", "Ga", "Ga", "Mo", "Mo", "Al", "N", "N", "Al", "N", "Al", "Al", "N", "N", "Al", "Al", "N", "N", "Al", "Al", "N", "N", "Al", "N", "N", "N", "Al", "Al", "Al", "Al", "N", "Al", "N", "Al", "N", "Al", "N", "Al", "N", "Al", "N", "Al", "N", "Al", "N", "Al", "N", "Al", "N", "Al", "N", "Al", "N", "Al", "N", "Al", "N", "Al", "N", "Al", "N", "Al", "N", "Al", "N", "Al", "N", "Al", "N", "Al", "N", "Al", "N", "Al", "N", "Al", "N", "Al", "N", "Al", "N", "Al", "N", "Al", "N", "Al", "N", "Al", "N", "Al", "Al", "Al", "N", "N", "N", "Al", "N", "Al", "N", "Al", "N", "N", "Al", "Al", "N", "N", "Al", "N", "Al", "Al", "N", "N", "Al", "Mo", "Mo", "Ga", "Mo", "Ga", "Mo", "Mo", "Ga", "Ga", "Mo", "Mo", "Mo", "Mo", "Mo", "Mo", "Ga", "Ga", "Mo", "Mo", "Mo", "Mo", "Mo", "Mo", "Mo", "Mo", "Mo", "Mo", "Ga", "Ga", "Mo", "Mo", "Ga", "Ga", "Mo", "Mo", "Mo", "Mo", "Mo", "Mo"], "cartesian_positions_angstrom": [[-2.828, 1.792, -15.728], [-2.832, 4.229, -15.733], [-7.479, 1.744, -15.718], [-7.478, 4.246, -15.707], [-0.515, 2.996, -15.668], [-5.167, 2.997, -15.636], [-0.435, 0.503, -14.388], [-5.163, 0.508, -14.18], [-2.694, 0.599, -13.414], [-3.64, 3.03, -13.301], [-7.529, 0.544, -13.284], [-8.845, 2.982, -13.23], [-6.422, 3.002, -13.212], [-0.028, 0.056, -11.28], [-3.126, 3.113, -11.251], [-9.301, 3.12, -11.226], [-6.172, 4.993, -11.159], [-6.203, 3.121, -11.121], [-3.108, 4.975, -11.111], [-1.564, 2.509, -10.395], [-1.532, 0.621, -10.295], [-7.776, 0.614, -10.318], [-4.641, 2.503, -10.325], [-7.764, 2.504, -10.311], [-4.652, 0.622, -10.267], [-1.554, 3.088, -8.562], [-1.538, 4.986, -8.511], [-7.772, 4.984, -8.519], [-7.77, 3.088, -8.515], [-4.651, 3.089, -8.517], [-4.659, 4.983, -8.484], [-3.096, 0.601, -7.618], [0.003, 0.603, -7.616], [-6.218, 0.601, -7.618], [-0.009, 2.501, -7.634], [-3.095, 2.502, -7.632], [-6.211, 2.501, -7.625], [-6.214, 0.013, -5.825], [-6.212, 3.088, -5.83], [-3.103, 0.013, -5.825], [-3.103, 3.088, -5.834], [0.001, 0.013, -5.826], [-0.003, 3.088, -5.834], [-7.765, 2.501, -4.931], [-7.765, 0.602, -4.931], [-4.659, 2.501, -4.931], [-4.659, 0.602, -4.931], [-1.553, 2.501, -4.931], [-1.553, 0.602, -4.931], [-4.659, 0.014, -3.138], [-4.659, 3.089, -3.138], [-1.553, 0.014, -3.138], [-1.553, 3.089, -3.138], [-7.765, 0.014, -3.138], [-7.765, 3.089, -3.138], [-6.212, 2.501, -2.242], [-6.212, 0.602, -2.242], [-3.106, 2.501, -2.242], [-3.106, 0.602, -2.242], [0.0, 2.501, -2.242], [0.0, 0.602, -2.242], [-3.106, 0.014, -0.448], [-3.106, 3.089, -0.448], [0.0, 0.014, -0.448], [0.0, 3.089, -0.448], [-6.212, 0.014, -0.448], [-6.212, 3.089, -0.448], [-4.659, 2.501, 0.448], [-4.659, 0.602, 0.448], [-1.553, 2.501, 0.448], [-1.553, 0.602, 0.448], [-7.765, 2.501, 0.448], [-7.765, 0.602, 0.448], [-1.553, 0.014, 2.242], [-1.553, 3.089, 2.242], [-7.765, 0.014, 2.242], [-7.765, 3.089, 2.242], [-4.659, 0.014, 2.242], [-4.659, 3.089, 2.242], [-3.106, 2.501, 3.138], [-3.106, 0.602, 3.138], [0.0, 2.501, 3.138], [0.0, 0.602, 3.138], [-6.212, 2.501, 3.138], [-6.212, 0.602, 3.138], [0.0, 0.014, 4.931], [0.0, 3.089, 4.931], [-6.212, 0.014, 4.931], [-6.212, 3.089, 4.931], [-3.106, 0.014, 4.931], [-3.106, 3.089, 4.931], [-1.548, 2.499, 5.826], [-1.549, 0.6, 5.834], [-7.765, 2.499, 5.826], [-7.767, 0.599, 5.835], [-4.661, 2.498, 5.823], [-4.659, 0.6, 5.829], [-4.659, 4.982, 7.622], [-1.535, 4.983, 7.63], [-7.767, 4.983, 7.632], [-4.663, 3.082, 7.619], [-7.763, 3.085, 7.62], [-1.536, 3.082, 7.623], [-3.103, 2.487, 8.479], [-3.094, 0.594, 8.504], [-6.219, 2.491, 8.518], [-6.214, 0.595, 8.518], [-9.298, 2.493, 8.524], [0.009, 0.594, 8.564], [-3.097, 3.096, 10.266], [-3.085, 4.974, 10.303], [-6.211, 4.985, 10.319], [-6.226, 3.096, 10.313], [-9.296, 3.096, 10.324], [0.008, 4.988, 10.391], [-4.637, 0.628, 11.098], [-1.56, 2.463, 11.106], [-4.628, 2.497, 11.14], [-1.568, 0.607, 11.213], [-7.737, 0.624, 11.244], [-7.777, 2.54, 11.316], [-4.71, 0.52, 13.193], [-7.311, 0.486, 13.262], [-5.923, 3.034, 13.292], [-2.056, 0.618, 13.334], [-1.166, 3.129, 13.429], [-3.581, 3.007, 14.29], [-8.203, 2.945, 14.337], [-3.597, 0.518, 15.654], [-8.287, 0.496, 15.709], [-5.927, 1.749, 15.697], [-5.92, 4.232, 15.707], [-1.286, 1.783, 15.744], [-1.293, 4.252, 15.766], [-8.242, 2.996, 16.918], [-3.587, 3.0, 16.88], [-5.913, 2.99, 18.206], [-1.259, 2.994, 18.239], [-0.099, 0.506, 18.201], [-4.757, 0.503, 18.176], [-7.084, 0.506, 18.21], [-2.425, 0.511, 18.214], [-8.24, 2.99, 19.47], [-3.597, 2.993, 19.477], [-5.913, 1.754, 20.713], [-1.257, 1.755, 20.719], [-5.914, 4.224, 20.714], [-1.258, 4.226, 20.718], [-8.244, 0.503, 20.712], [-3.588, 0.504, 20.718], [-8.25, 2.989, 21.95], [-3.576, 2.988, 21.961], [-5.906, 2.982, 23.203], [-1.267, 2.99, 23.208], [-0.088, 0.504, 23.208], [-4.745, 0.5, 23.239], [-7.076, 0.495, 23.234], [-2.423, 0.501, 23.236], [-8.246, 2.986, 24.502], [-3.59, 2.989, 24.589]]}}], "notes_on_the_results": {"notes": ["the search could add or remove atoms at the chemical potentials given, as if from a reservoir, and the interface energy includes what that gained; had the two crystals been their only source, with pure elements left over, the same cells would give 2.62 J/m², or less if those elements reacted in turn"]}, "run_times": ["structure search with the learned potential PET-MAD (160 atoms): 873 s on 16 vCPUs (AMD EPYC).", "r²SCAN relaxation in our DFT code (160 atoms): 695 s on 16 vCPUs (Intel Xeon).", "r²SCAN single point in our DFT code (160 atoms): 849 s on 16 vCPUs (AMD EPYC)."]}